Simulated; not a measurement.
{"material": "GaN with Mg on 4.17% of the cation sites and Ti on 4.17% of the cation sites, stress-free", "series": ["Wurtzites with 2 Mg on cation sites and 2 Ti on cation sites, in a cell of 48 formula units, stress-free: the host changes", "GaN with 2 X on cation sites and 2 Ti on cation sites, in a cell of 48 formula units, stress-free: the element X changes", "GaN with 2 Mg on cation sites and 2 X on cation sites, in a cell of 48 formula units, stress-free: the element X changes", "GaN with n Mg on cation sites and n Ti on cation sites, in a cell of 48 formula units, stress-free: the number n changes"], "method": "Plane-wave PAW DFT in our DFT code, with static nuclei, in a neutral periodic cell of 48 formula units, Ga44Mg2Ti2N48. Structures were searched with the learned potential PET-MAD, which also proposed the steps, and relaxed on r²SCAN+rVV10's forces at the k-point (¼, ¼, ¼). Values in r²SCAN, PBEsol and LDA are each relaxed again in that functional, on its own lattice, and HSE06's are single points on the r²SCAN+rVV10 structures. Energies, gaps and charges are taken on four k-points that include Γ, after a search for lower electronic states, which also tries spin in the main method, and in the others if the gap is narrow. A gap is between the last filled and the first empty level there, a defect's included. The smooth cutoff is centred at 570 eV, or 510 eV in HSE06. The cell's size and c/a are free, and it keeps its hexagonal or cubic shape. The cations are in one fixed quasi-random arrangement. Coordinations are Hoppe's effective ones, with their weighted bond lengths. The layered structure is the wurtzite's own cell, relaxed with each column's mean buckling held at zero, so it needn't be a minimum. Rock salt and zinc blende have a quasi-random arrangement of their own. Two cells' levels are lined up by the mean electrostatic potential at their N atoms. There is no vibrational, surface or interface energy.", "known_errors": ["The checks against measurements give mean differences, for r²SCAN+rVV10 unless another method is named. Our marks were set beforehand. A value's is in brackets, and changes between compositions or stresses have to be within 50% of their size, with 80% going the right way.", "The lattice constant a, against AlScN and GaScN films: 0.8% off on 13 values (mark 1%); the changes are 31% off; 9 of 9 go the right way. This met our marks.", "The ratio c/a, against AlScN, AlBN, GaScN and ZnMgO films: 0.9% off on 20 values (mark 1.5%); the changes are 33% off; 12 of 12 go the right way. This met our marks.", "The HSE06 gap, against AlScN, AlBN, AlYN and ZnMgO films: 12% off on 13 values (mark 10%); the changes are 39% off; 7 of 8 go the right way. This missed our marks.", "The dopant's share past which rock salt is lower than wurtzite, against where it first appears in films: 33% off on 4 values (mark 25%). This missed our marks. It's 49% against 35 to 40% in AlScN, 37% against 58% in ZnMgO, and 19% against 30% in AlCrN.", "Other dopants weren't checked, nor the effects of vacancies or strain.", "VASP's r²SCAN+rVV10 differs by 1% on 7 energies (of 339 meV per formula unit on average).", "In undoped crystals, on 33 energies (of 350 meV per formula unit on average), the differences from the RPA are 3% for r²SCAN+rVV10, 5% for r²SCAN, 9% for PBEsol, 6% for LDA and 4% for HSE06.", "A doped cell's stress-free phases are searched twice, the second time harder. So a lower form may remain.", "Another quasi-random arrangement of the dopants changed 36 energies between phases by 5% on average, and 27 meV per formula unit at most."], "energy_over_the_wurtzite_phase_meV_per_formula_unit": {"layered hexagonal (held flat)": {"r²SCAN+rVV10": 424.0, "r²SCAN": 430.9, "PBEsol": 402.9, "LDA": 417.3, "HSE06": 427.1, "methods_agree_on_the_sign": "yes"}, "rock salt": {"r²SCAN+rVV10": 773.5, "r²SCAN": 828.8, "PBEsol": 743.0, "LDA": 756.4, "HSE06": 838.0, "methods_agree_on_the_sign": "yes"}, "zinc blende": {"r²SCAN+rVV10": 25.0, "r²SCAN": 25.4, "PBEsol": 22.4, "LDA": 21.8, "HSE06": 30.4, "methods_agree_on_the_sign": "yes"}}, "lowest_of_these": {"r²SCAN+rVV10": "wurtzite", "r²SCAN": "wurtzite", "PBEsol": "wurtzite", "LDA": "wurtzite", "HSE06": "wurtzite"}, "changes": {"from": "GaN, stress-free", "the layered hexagonal (held flat) phase's energy over the wurtzite phase's, in meV per formula unit": {"r²SCAN+rVV10": -66.2, "r²SCAN": -64.5, "PBEsol": -65.2, "LDA": -69.7, "HSE06": -62.6, "methods_agree_on_the_sign": "yes"}, "the rock salt phase's energy over the wurtzite phase's, in meV per formula unit": {"r²SCAN+rVV10": -117.8, "r²SCAN": -118.3, "PBEsol": -117.5, "LDA": -124.2, "HSE06": -117.1, "methods_agree_on_the_sign": "yes"}, "the zinc blende phase's energy over the wurtzite phase's, in meV per formula unit": {"r²SCAN+rVV10": 11.3, "r²SCAN": 11.4, "PBEsol": 10.8, "LDA": 11.0, "HSE06": 11.5, "methods_agree_on_the_sign": "yes"}, "the wurtzite phase's gap, in eV": {"r²SCAN+rVV10": 0.11, "r²SCAN": 0.12, "PBEsol": 0.11, "LDA": 0.1, "HSE06": 0.1, "methods_agree_on_the_sign": "yes"}, "the wurtzite phase's last filled and first empty levels, in eV": {"HSE06": [-0.05, 0.04]}}, "phases": {"wurtzite": {"search": "PET-MAD relaxed 51 starts, of which 51 kept this phase, and r²SCAN+rVV10 refined 2.", "r²SCAN+rVV10": {"a_A": 3.189, "c_A": 5.177, "c_over_a": 1.623, "mean_u": 0.3774, "least_and_most_buckling_of_a_column_A": [0.58, 0.66], "volume_per_cation_site_A3": 22.8, "by_element": {"Ga": {"coordination": 4.0, "bond_A": 1.945, "bader_charge_e": 1.67}, "Mg": {"coordination": 4.0, "bond_A": 2.04, "bader_charge_e": 1.7}, "Ti": {"coordination": 4.0, "bond_A": 1.925, "bader_charge_e": 2.05}, "N": {"coordination": 4.0, "bond_A": 1.947, "bader_charge_e": -1.68}}}, "r²SCAN": {"a_A": 3.196, "c_A": 5.187}, "PBEsol": {"a_A": 3.194, "c_A": 5.187}, "LDA": {"a_A": 3.164, "c_A": 5.142}, "gap_eV": {"r²SCAN+rVV10": 2.48, "r²SCAN": 2.48, "PBEsol": 2.0, "LDA": 2.23, "HSE06": 3.36}}, "layered hexagonal (held flat)": {"r²SCAN+rVV10": {"a_A": 3.318, "c_A": 4.661, "c_over_a": 1.405, "mean_u": 0.5, "least_and_most_buckling_of_a_column_A": [0.0, 0.0], "volume_per_cation_site_A3": 22.22, "by_element": {"Ga": {"coordination": 3.6, "bond_A": 1.945, "bader_charge_e": 1.71}, "Mg": {"coordination": 4.1, "bond_A": 2.066, "bader_charge_e": 1.71}, "Ti": {"coordination": 4.1, "bond_A": 1.963, "bader_charge_e": 2.07}, "N": {"coordination": 3.6, "bond_A": 1.949, "bader_charge_e": -1.72}}}, "r²SCAN": {"a_A": 3.319, "c_A": 4.701}, "PBEsol": {"a_A": 3.323, "c_A": 4.678}, "LDA": {"a_A": 3.295, "c_A": 4.628}, "gap_eV": {"r²SCAN+rVV10": 1.99, "r²SCAN": 1.96, "PBEsol": 1.5, "LDA": 1.76, "HSE06": 2.81}, "last_filled_and_first_empty_levels'_shifts_from_the_wurtzite_phase_eV": {"HSE06": [0.56, 0.01]}}, "rock salt": {"search": "PET-MAD relaxed 51 starts, of which 51 kept this phase, and r²SCAN+rVV10 refined 2.", "r²SCAN+rVV10": {"a_A": 4.217, "volume_per_cation_site_A3": 18.75, "by_element": {"Ga": {"coordination": 6.0, "bond_A": 2.105, "bader_charge_e": 1.76}, "Ti": {"coordination": 5.9, "bond_A": 2.084, "bader_charge_e": 2.12}, "Mg": {"coordination": 6.0, "bond_A": 2.179, "bader_charge_e": 1.72}, "N": {"coordination": 6.0, "bond_A": 2.106, "bader_charge_e": -1.77}}}, "r²SCAN": {"a_A": 4.226}, "PBEsol": {"a_A": 4.227}, "LDA": {"a_A": 4.189}, "gap_eV": {"r²SCAN+rVV10": 1.37, "r²SCAN": 1.34, "PBEsol": 0.74, "LDA": 0.79, "HSE06": 2.12}, "last_filled_and_first_empty_levels'_shifts_from_the_wurtzite_phase_eV": {"HSE06": [0.2, -1.04]}}, "zinc blende": {"search": "PET-MAD relaxed 51 starts, of which 51 kept this phase, and r²SCAN+rVV10 refined 2.", "r²SCAN+rVV10": {"a_A": 4.502, "volume_per_cation_site_A3": 22.81, "by_element": {"Ga": {"coordination": 4.0, "bond_A": 1.945, "bader_charge_e": 1.65}, "Ti": {"coordination": 4.0, "bond_A": 1.923, "bader_charge_e": 2.04}, "Mg": {"coordination": 4.0, "bond_A": 2.033, "bader_charge_e": 1.69}, "N": {"coordination": 4.0, "bond_A": 1.947, "bader_charge_e": -1.67}}}, "r²SCAN": {"a_A": 4.511}, "PBEsol": {"a_A": 4.51}, "LDA": {"a_A": 4.469}, "gap_eV": {"r²SCAN+rVV10": 2.04, "r²SCAN": 2.04, "PBEsol": 1.57, "LDA": 1.79, "HSE06": 2.93}, "last_filled_and_first_empty_levels'_shifts_from_the_wurtzite_phase_eV": {"HSE06": [0.23, -0.19]}}}, "r²SCAN+rVV10_structure_of_the_wurtzite_phase": {"cell_A": [[9.567, 0.0, 0.0], [0.0, 11.047, 0.0], [0.0, 0.0, 10.354]], "fractional_positions": {"Ga": "0.0002 0.0005 0.0000; 0.1671 0.2497 0.9990; 0.0003 0.1667 0.2503; 0.1654 0.4153 0.2484; 0.0013 0.9994 0.5003; 0.1678 0.2478 0.5007; 0.0000 0.1669 0.7498; 0.1652 0.4158 0.7497; 0.0000 0.4996 0.9992; 0.1663 0.7502 0.9993; 0.0023 0.6656 0.2514; 0.1657 0.9169 0.2515; 0.9969 0.4999 0.5026; 0.1629 0.7530 0.5014; 0.9997 0.6664 0.7499; 0.1673 0.9181 0.7513; 0.3332 0.0003 0.9998; 0.5002 0.2508 0.9997; 0.3330 0.1674 0.2510; 0.4989 0.4140 0.2495; 0.4990 0.2459 0.5021; 0.3350 0.1639 0.7501; 0.3347 0.4992 0.0005; 0.4995 0.7502 0.9966; 0.3308 0.6670 0.2491; 0.5005 0.9194 0.2519; 0.5013 0.7537 0.5012; 0.3320 0.6688 0.7489; 0.4987 0.9181 0.7503; 0.6669 0.0004 0.9996; 0.8330 0.2492 0.9992; 0.6669 0.1665 0.2505; 0.8359 0.4143 0.2507; 0.6664 0.9993 0.5007; 0.8333 0.2483 0.5012; 0.6651 0.1657 0.7491; 0.8324 0.4168 0.7500; 0.6655 0.4985 0.9975; 0.8343 0.7509 0.9975; 0.8340 0.9201 0.2517; 0.6705 0.4989 0.5030; 0.8355 0.7524 0.5008; 0.6684 0.6664 0.7493; 0.8341 0.9177 0.7499", "Mg": "0.3330 0.0005 0.4995; 0.5007 0.4156 0.7485", "Ti": "0.3318 0.5008 0.4977; 0.6670 0.6670 0.2481", "N": "0.9996 0.0006 0.1880; 0.1658 0.2503 0.1875; 0.0001 0.1668 0.4386; 0.1650 0.4184 0.4387; 0.0001 0.0007 0.6891; 0.1670 0.2500 0.6891; 0.0000 0.1669 0.9385; 0.1671 0.4173 0.9383; 0.9999 0.5001 0.1883; 0.1662 0.7494 0.1880; 0.9986 0.6649 0.4391; 0.1592 0.9128 0.4358; 0.9998 0.4996 0.6898; 0.1650 0.7509 0.6895; 0.9997 0.6664 0.9390; 0.1656 0.9162 0.9408; 0.3332 0.9996 0.1891; 0.5011 0.2494 0.1892; 0.3326 0.1748 0.4350; 0.5011 0.4185 0.4403; 0.3323 0.9981 0.6965; 0.4999 0.2424 0.6866; 0.3334 0.1671 0.9403; 0.4996 0.4172 0.9461; 0.3327 0.5002 0.1915; 0.5005 0.7486 0.1886; 0.3330 0.6674 0.4389; 0.5076 0.9133 0.4359; 0.3246 0.5047 0.6790; 0.5008 0.7495 0.6888; 0.3329 0.6662 0.9381; 0.5007 0.9161 0.9404; 0.6675 0.0001 0.1878; 0.8334 0.2498 0.1882; 0.6675 0.1663 0.4382; 0.8340 0.4150 0.4380; 0.6678 0.9983 0.6893; 0.8332 0.2499 0.6892; 0.6667 0.1664 0.9386; 0.8334 0.4165 0.9396; 0.6678 0.5013 0.1913; 0.8331 0.7499 0.1895; 0.6680 0.6660 0.4338; 0.8337 0.9173 0.4389; 0.6743 0.5044 0.6864; 0.8344 0.7514 0.6885; 0.6673 0.6667 0.9399; 0.8337 0.9167 0.9390"}}, "run_times": ["one phase's search with PET-MAD, and its r²SCAN+rVV10 relaxations in our DFT code, 6 runs (96 atoms): 126 to 231 s each on 4 vCPUs (AMD EPYC).", "one route's r²SCAN+rVV10 relaxations and elastic bands in our DFT code, with starts and steps from PET-MAD (96 atoms): 886 s on 4 vCPUs (AMD EPYC).", "r²SCAN+rVV10 single points in our DFT code, with a search for lower electronic states and Bader charges (96 atoms): 362 s on 16 vCPUs (AMD EPYC).", "the phases, bands and saddle relaxed again in r²SCAN, in our DFT code, with steps from PET-MAD (96 atoms): 692 s on 8 vCPUs (AMD EPYC).", "r²SCAN single points in our DFT code, with a search for lower electronic states (96 atoms): 164 s on 16 vCPUs (AMD EPYC).", "the phases, bands and saddle relaxed again in PBEsol, in our DFT code, with steps from PET-MAD (96 atoms): 371 s on 8 vCPUs (AMD EPYC).", "PBEsol single points in our DFT code, with a search for lower electronic states (96 atoms): 38 s on 16 vCPUs (AMD EPYC).", "the phases, bands and saddle relaxed again in LDA, in our DFT code, with steps from PET-MAD (96 atoms): 450 s on 8 vCPUs (AMD EPYC).", "LDA single points in our DFT code, with a search for lower electronic states (96 atoms): 46 s on 16 vCPUs (AMD EPYC).", "HSE06 single points in our DFT code, with a search for lower electronic states (96 atoms): 59 s on one H200."]}